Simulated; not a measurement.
{"formula": "Hf2(AsO4)2(SO4)", "space_group": "Cc", "property": "piezoelectric response", "method": {"name": "r²SCAN, from the Berry phases and stresses of strained cells, the Born charges and the vibrations at Γ, at 0 K", "program": "dft", "known_error": "In our tests of r²SCAN on three crystals like wurtzite, d₃₃ was 2 to 20% from the measured one, and a soft crystal's coefficients, or those whose electrons' and atoms' parts largely cancel, can be much further off."}, "notes": ["The values leave out spin–orbit coupling.", "The remaining notes are on the crystal's structure and ground state.", "The gap in r²SCAN is typically 20 to 30% too narrow, by our tests."], "structure": {"cell": {"a": 15.705, "b": 9.029, "c": 9.437, "beta": 124.31}, "sites": [["Hf", "4a", 0, 0.2501, 0], ["Hf", "4a", 0.2172, 0.2498, 0.6451], ["As", "4a", 0.1126, 0.037, 0.8248], ["As", "4a", 0.4696, 0.1077, 0.8232], ["S", "4a", 0.248, 0.3883, 0.3173], ["O", "4a", 0.039, 0.0668, 0.1501], ["O", "4a", 0.0359, 0.1429, 0.8518], ["O", "4a", 0.0721, 0.3274, 0.5059], ["O", "4a", 0.1608, 0.3192, 0.1597], ["O", "4a", 0.1929, 0.1435, 0.8051], ["O", "4a", 0.1862, 0.072, 0.4962], ["O", "4a", 0.2365, 0.3737, 0.4604], ["O", "4a", 0.2557, 0.4541, 0.7874], ["O", "4a", 0.3435, 0.3135, 0.3593], ["O", "4a", 0.369, 0.2072, 0.7838], ["O", "4a", 0.4558, 0.0724, 0.3436], ["O", "4a", 0.4836, 0.1273, 0.6616]], "relaxed_in": "r²SCAN", "starting_structure": "a guess, made by putting other elements into another crystal's structure, and relaxing or resizing it with learned potentials"}, "values": {"largest_longitudinal_e_C_per_m2": null, "largest_longitudinal_d_pC_per_N": null, "largest_shear_d_pC_per_N": null, "size_of_hydrostatic_d_pC_per_N": null, "largest_longitudinal_g_mV_m_per_N": null, "largest_thickness_coupling_k2_percent": null, "largest_shear_thickness_coupling_k2_percent": null, "largest_clamped_film_e31f_C_per_m2": null, "largest_harvesting_figure_GPa": null, "e_C_per_m2": null, "d_pC_per_N": null}, "ground_state": {"method": "r²SCAN", "program": "dft", "energy_above_hull_meV_per_atom": 0, "magnetic_order": "none"}, "notes_on_the_results": {"notes": ["No reliable coefficients were found. The lowest vibration at Γ has a frequency of 21i cm⁻¹, which is within its error of zero, so the calculation can't tell whether the crystal would distort. That vibration's kinetic energy is 87% O."]}, "run_times": {"this_property": ["r²SCAN DFPT Γ-point phonons, permittivity and Born charges with their ground state (34 atoms, 16 k-points, further k-points of its own for the field's response): 3.6 min on 16 vCPUs (Intel Xeon)."]}}